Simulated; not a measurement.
{"material": "amorphous SiO₂/largely crystalline HfO₂ with an oxide layer of 75% Sn and 25% Ag", "family": "dipole layers between amorphous silica and largely crystalline hafnia", "design": {"dopant": "Sn", "codopant": "Ag", "share": 25}, "added_cations_1e14_per_cm2": {"Ag": 1.81, "Sn": 5.44}, "method": "Learned potentials made this structure. NEP89 quenched the two films, and PET-MAD relaxed them, and then, with every mass set to 25 u, melted the middle of the stack at 5000 K, held it at 3200 K for 4.5 ps, cooled it to 1400 K in 9 ps and then to 100 K, and relaxed it. r²SCAN at 500 eV (PAW, Γ point, dipole correction) then relaxed it for up to 12 steps, towards 0.12 eV/Å. Atoms tagged 0 stayed where the potentials put them, and those tagged 2 moved as one body. The undoped stacks' and crystalline oxides' values were calculated beforehand in the DFT code, with the same PAW files. A threshold shift is the vacuum step of a blank, which is the same stack with a layer of HfO₂, less this stack's.", "check_against_measurements": "This method missed its check: for six elements, differences between mean shifts were 0.32 V off, where 0.25 was allowed and predicting no change gives 0.44. That supports a large change's direction, and not its size. The other quantities are unchecked. No measured shift was compared for Ag. No measured shift was compared for Sn.", "limits": "There is no silicon channel, gate metal or fixed charge, and the layer was put at the interface by hand. The potentials have no explicit long-range electrostatics. PET-MAD's energies favour large dipoles more than r²SCAN's do, so it probably exaggerates differences between layers. The slab's free faces can set its gap. The melt's height is fixed by an assumed volume for each oxide, which the added thickness mostly repeats.", "note": "This is one small glass. Its step scatters from glass to glass by 0.6 to 1.2 V, depending on the layer, so only the mean of many is a prediction. A state's shares are as the DFT code divides it among the atoms, and another division would give other shares.", "zero_of_the_shifts": "The blank only adds HfO₂ to HfO₂, which should shift nothing, yet its vacuum step lies 0.26 ± 0.05 V from that of the stack with no layer, for an unknown cause. So the zero of these shifts is unsure by about that much, and those from the blank were mostly more negative than the measured ones. This layer's mean shift is negative from the blank and positive from the stack with no layer, so the calculation doesn't show which way it moves a threshold.", "threshold_shift_of_all_cells_V": {"mean": -0.268, "standard_error": 0.071, "cells": 116, "mean_from_the_stack_with_no_layer": 0.018}, "r2SCAN": {"vacuum_step_hafnia_less_silica_eV": -0.067, "slab_gap_eV": 2.072, "highest_filled_state_shares": {"O": 0.96, "Si": 0.0, "Hf": 0.04, "Ag": 0.0, "Sn": 0.0}, "lowest_empty_state_shares": {"O": 0.57, "Si": 0.02, "Hf": 0.06, "Ag": 0.06, "Sn": 0.28}, "threshold_shift_V": -1.573, "largest_force_left_eV_per_angstrom": 0.092, "dopants": {"Ag": {"effective_coordination_number": 2.64, "oxygen_bond_angstrom": 2.267, "share_of_its_oxygens_on_Si": 0.8, "share_of_its_oxygens_on_Hf": 0.2}, "Sn": {"effective_coordination_number": 4.63, "oxygen_bond_angstrom": 2.015, "share_of_its_oxygens_on_Si": 0.29, "share_of_its_oxygens_on_Hf": 0.75}}, "Si_O_Si_bridges": 42, "oxygens_on_one_Si": 12, "O_O_bonds": 0}, "HSE06_on_that_structure": {"vacuum_step_hafnia_less_silica_eV": -0.097, "slab_gap_eV": 3.078}, "structure_from_the_learned_potentials": {"cell_angstrom": [10.5, 10.5, 29.0], "elements": "O O Si O Si O Si O O O O Si O Si O O Si O O O O O O Si O O O O Si O O O Si Si Si O O Si O O Si O Si O O Si Si O O Si O Si Si O Si Si O O O O O O O O O O O Si O O Si Si O O Hf Hf O O O Hf Hf O O O O Hf Hf O Hf O Hf Hf O O O O O O O Hf Hf O O O O O O O O O Hf Hf O O O Hf Hf O O Hf O Hf O O O O Hf O Hf Hf O Hf Hf O O O O O Hf O Hf O O O O O Ag Sn Sn O Sn O O Sn Sn O O O Ag Sn O O O O O", "tags": "000011001110110101010000001100001000010110110011101011110100011001001010111221221112122122212111212211112111122112121222212221112221122212121221111111111111111111111", "positions_angstrom": [[2.664, 7.051, 7.571], [5.564, 3.476, 8.042], [6.219, 0.589, 7.072], [2.446, 10.055, 8.982], [1.58, 6.386, 14.162], [5.154, 7.853, 12.062], [6.163, 3.412, 6.542], [1.375, 8.033, 5.538], [5.674, 5.206, 11.585], [6.648, 6.932, 10.046], [6.062, 0.402, 10.521], [8.824, 4.387, 7.36], [2.386, 6.716, 12.714], [5.691, 3.589, 11.409], [7.292, 1.156, 8.184], [0.06, 7.632, 12.172], [5.41, 6.345, 6.048], [4.087, 6.899, 10.002], [6.736, 7.254, 5.739], [0.138, 9.964, 10.192], [0.376, 8.959, 7.79], [8.032, 5.595, 8.04], [9.531, 3.603, 8.6], [0.558, 3.048, 8.622], [3.46, 4.846, 8.621], [6.916, 9.828, 6.338], [5.382, 2.987, 12.929], [6.923, 2.901, 10.583], [0.179, 8.973, 6.191], [4.008, 6.889, 5.354], [3.392, 2.081, 8.642], [5.607, 4.732, 5.724], [1.468, 2.995, 11.691], [7.649, 8.38, 6.53], [3.836, 6.4, 8.498], [9.908, 4.815, 6.219], [5.872, 1.86, 6.075], [9.442, 10.34, 11.212], [5.21, 6.528, 7.647], [1.614, 7.865, 10.118], [0.272, 3.69, 14.162], [7.77, 8.082, 8.14], [1.603, 7.844, 11.757], [9.144, 6.824, 10.161], [9.162, 8.438, 5.892], [3.307, 0.58, 8.02], [7.919, 6.813, 9.094], [10.067, 0.246, 12.643], [0.143, 3.185, 12.608], [0.934, 4.253, 6.114], [2.157, 1.56, 12.168], [4.21, 3.451, 8.906], [7.162, 1.369, 9.881], [8.159, 6.709, 12.74], [1.108, 9.156, 9.217], [5.387, 6.678, 10.97], [0.987, 2.714, 5.492], [4.42, 3.275, 10.483], [1.383, 4.032, 7.643], [1.86, 5.415, 5.48], [4.829, 0.07, 7.768], [1.124, 3.049, 10.126], [8.635, 1.022, 10.485], [2.594, 0.757, 6.565], [7.766, 3.491, 6.56], [9.616, 3.015, 15.006], [0.278, 0.039, 5.685], [2.464, 6.873, 5.951], [0.355, 5.33, 14.072], [0.528, 1.597, 7.874], [9.028, 7.509, 11.651], [1.073, 1.298, 6.344], [7.074, 2.637, 16.98], [1.006, 7.076, 17.403], [3.215, 7.496, 16.994], [2.376, 8.736, 23.225], [0.906, 8.74, 21.832], [4.228, 3.391, 15.427], [8.877, 8.748, 21.624], [2.378, 1.735, 23.224], [0.004, 8.424, 16.124], [4.901, 0.028, 19.95], [7.546, 4.585, 15.259], [1.231, 10.488, 23.646], [2.265, 9.25, 12.274], [2.378, 5.233, 23.222], [10.294, 3.486, 22.109], [10.102, 9.156, 17.945], [7.631, 5.238, 23.209], [3.676, 6.985, 23.595], [5.04, 6.987, 22.119], [3.874, 5.366, 19.476], [3.674, 10.486, 23.6], [0.794, 10.366, 15.346], [10.221, 10.485, 19.976], [3.996, 5.61, 17.443], [8.877, 1.737, 21.627], [2.172, 0.648, 19.41], [0.909, 5.235, 21.826], [5.038, 10.487, 22.122], [0.136, 5.347, 18.738], [0.031, 3.566, 19.934], [2.154, 9.314, 17.353], [6.021, 1.074, 14.791], [3.623, 8.741, 21.639], [5.253, 6.807, 20.01], [2.953, 7.569, 19.073], [2.126, 4.701, 18.805], [3.733, 8.749, 15.301], [6.153, 8.738, 21.826], [5.042, 3.486, 22.119], [8.878, 3.468, 16.829], [4.47, 0.611, 17.27], [6.155, 1.735, 21.832], [1.108, 7.848, 14.595], [10.296, 6.987, 22.108], [1.17, 8.604, 19.21], [8.928, 6.99, 23.577], [6.485, 10.485, 23.644], [7.63, 8.738, 23.211], [8.881, 5.239, 21.624], [2.61, 0.522, 16.408], [1.23, 3.487, 23.646], [8.926, 10.49, 23.587], [3.627, 1.734, 21.638], [8.879, 7.484, 15.67], [5.924, 9.967, 16.051], [7.329, 9.264, 19.336], [7.632, 1.736, 23.215], [10.292, 10.49, 22.112], [3.675, 3.482, 23.595], [7.502, 6.548, 14.597], [3.947, 1.558, 19.16], [6.155, 5.238, 21.825], [6.486, 3.49, 23.64], [1.233, 6.984, 23.64], [5.53, 6.03, 14.473], [8.925, 3.488, 23.58], [5.512, 8.679, 19.385], [3.627, 5.233, 21.639], [2.487, 4.218, 16.698], [0.909, 1.738, 21.83], [6.487, 6.989, 23.639], [4.551, 3.442, 19.707], [0.154, 7.049, 19.911], [1.736, 3.239, 14.816], [6.255, 0.381, 12.715], [0.534, 1.765, 19.43], [4.669, 7.67, 13.948], [8.835, 4.987, 18.071], [6.193, 3.05, 15.276], [9.554, 1.701, 18.001], [2.475, 2.263, 17.473], [3.433, 2.766, 13.66], [8.655, 10.388, 18.489], [2.608, 3.995, 12.286], [0.501, 4.289, 16.947], [8.481, 9.036, 11.454], [4.085, 10.092, 10.976], [1.364, 0.115, 13.431], [5.107, 8.43, 17.457], [6.408, 8.515, 14.673], [3.078, 0.875, 14.438], [2.634, 5.955, 15.34], [7.649, 10.225, 16.794]]}, "structure_after_r2SCAN": {"cell_angstrom": [10.5, 10.5, 29.0], "elements": "O O Si O Si O Si O O O O Si O Si O O Si O O O O O O Si O O O O Si O O O Si Si Si O O Si O O Si O Si O O Si Si O O Si O Si Si O Si Si O O O O O O O O O O O Si O O Si Si O O Hf Hf O O O Hf Hf O O O O Hf Hf O Hf O Hf Hf O O O O O O O Hf Hf O O O O O O O O O Hf Hf O O O Hf Hf O O Hf O Hf O O O O Hf O Hf Hf O Hf Hf O O O O O Hf O Hf O O O O O Ag Sn Sn O Sn O O Sn Sn O O O Ag Sn O O O O O", "tags": "000011001110110101010000001100001000010110110011101011110100011001001010111221221112122122212111212211112111122112121222212221112221122212121221111111111111111111111", "positions_angstrom": [[2.664, 7.051, 7.571], [5.564, 3.476, 8.042], [6.219, 0.589, 7.072], [2.446, 10.055, 8.982], [1.682, 6.372, 14.019], [5.186, 7.893, 12.016], [6.163, 3.412, 6.542], [1.375, 8.033, 5.538], [5.671, 5.23, 11.555], [6.661, 6.932, 10.028], [6.073, 0.446, 10.506], [8.824, 4.387, 7.36], [2.388, 6.645, 12.526], [5.735, 3.618, 11.376], [7.292, 1.156, 8.184], [0.082, 7.691, 12.115], [5.41, 6.345, 6.048], [4.092, 6.919, 9.989], [6.736, 7.254, 5.739], [0.149, 9.98, 10.174], [0.376, 8.959, 7.79], [8.032, 5.595, 8.04], [9.531, 3.603, 8.6], [0.558, 3.048, 8.622], [3.46, 4.846, 8.621], [6.916, 9.828, 6.338], [5.46, 3.033, 12.9], [6.971, 2.94, 10.544], [0.179, 8.973, 6.191], [4.008, 6.889, 5.354], [3.392, 2.081, 8.642], [5.607, 4.732, 5.724], [1.53, 2.95, 11.656], [7.649, 8.38, 6.53], [3.836, 6.4, 8.498], [9.908, 4.815, 6.219], [5.872, 1.86, 6.075], [9.461, 10.348, 11.203], [5.21, 6.528, 7.647], [1.599, 7.842, 10.038], [0.363, 3.688, 14.119], [7.77, 8.082, 8.14], [1.626, 7.827, 11.672], [9.169, 6.837, 10.127], [9.162, 8.438, 5.892], [3.307, 0.58, 8.02], [7.931, 6.814, 9.086], [10.108, 0.219, 12.631], [0.219, 3.152, 12.579], [0.934, 4.253, 6.114], [2.186, 1.492, 12.053], [4.21, 3.451, 8.906], [7.192, 1.398, 9.871], [8.206, 6.715, 12.69], [1.111, 9.164, 9.204], [5.396, 6.701, 10.945], [0.987, 2.714, 5.492], [4.464, 3.258, 10.47], [1.383, 4.032, 7.643], [1.86, 5.415, 5.48], [4.829, 0.07, 7.768], [1.156, 3.063, 10.102], [8.654, 1.04, 10.489], [2.594, 0.757, 6.565], [7.766, 3.491, 6.56], [9.691, 3.05, 14.964], [0.278, 0.039, 5.685], [2.464, 6.873, 5.951], [0.444, 5.323, 13.99], [0.528, 1.597, 7.874], [9.058, 7.536, 11.608], [1.073, 1.298, 6.344], [7.184, 2.744, 16.988], [1.25, 7.1, 17.165], [3.374, 7.575, 16.887], [2.664, 8.864, 22.998], [1.193, 8.867, 21.604], [4.315, 3.394, 15.411], [9.164, 8.875, 21.397], [2.666, 1.862, 22.997], [0.169, 8.406, 16.012], [5.27, 0.158, 19.736], [7.652, 4.629, 15.196], [1.518, 10.615, 23.418], [2.323, 9.226, 12.169], [2.665, 5.36, 22.995], [10.581, 3.613, 21.882], [10.361, 9.229, 17.804], [7.918, 5.365, 22.982], [3.963, 7.112, 23.367], [5.328, 7.114, 21.892], [4.106, 5.487, 19.288], [3.962, 10.613, 23.372], [0.952, 10.366, 15.262], [10.507, 10.647, 19.751], [4.192, 5.719, 17.25], [9.164, 1.864, 21.4], [2.466, 0.615, 19.359], [1.196, 5.362, 21.599], [5.326, 10.614, 21.894], [0.318, 5.453, 18.631], [0.295, 3.634, 19.718], [2.377, 9.413, 17.284], [6.192, 1.179, 14.725], [3.91, 8.868, 21.411], [5.514, 6.907, 19.781], [3.132, 7.61, 18.947], [2.337, 4.822, 18.631], [3.83, 8.802, 15.19], [6.44, 8.865, 21.598], [5.329, 3.613, 21.891], [9.016, 3.559, 16.789], [4.604, 0.768, 17.096], [6.442, 1.862, 21.605], [1.239, 7.854, 14.438], [10.583, 7.114, 21.88], [1.441, 8.797, 19.138], [9.215, 7.117, 23.35], [6.772, 10.612, 23.416], [7.917, 8.865, 22.983], [9.168, 5.366, 21.396], [2.736, 0.598, 16.319], [1.518, 3.614, 23.418], [9.213, 10.617, 23.36], [3.914, 1.861, 21.411], [9.01, 7.496, 15.624], [6.127, 10.063, 15.983], [7.677, 9.284, 19.132], [7.92, 1.863, 22.987], [10.58, 10.617, 21.884], [3.962, 3.61, 23.367], [7.634, 6.576, 14.566], [4.184, 1.632, 19.075], [6.442, 5.365, 21.597], [6.773, 3.618, 23.412], [1.52, 7.111, 23.413], [5.654, 6.09, 14.455], [9.213, 3.616, 23.353], [5.854, 8.781, 19.239], [3.914, 5.36, 21.411], [2.609, 4.33, 16.587], [1.196, 1.865, 21.602], [6.774, 7.116, 23.411], [4.769, 3.55, 19.496], [0.397, 7.201, 19.714], [1.829, 3.218, 14.77], [6.339, 0.457, 12.681], [0.894, 1.884, 19.12], [4.846, 7.745, 13.921], [9.006, 5.128, 17.971], [6.301, 3.114, 15.283], [9.778, 1.813, 17.828], [2.423, 2.293, 17.479], [3.536, 2.77, 13.628], [8.941, 10.498, 18.325], [2.684, 3.937, 12.252], [0.634, 4.381, 16.832], [8.483, 9.052, 11.412], [4.114, 10.191, 11.035], [1.445, 0.086, 13.342], [5.314, 8.595, 17.337], [6.572, 8.592, 14.607], [3.207, 0.881, 14.32], [2.775, 5.937, 15.147], [7.863, 10.359, 16.666]]}, "run_times": ["melt and quench of 2 cells with the learned potential PET-MAD, 64 runs (165 atoms): 2,189 to 5,012 s each on 4 vCPUs (AMD EPYC, Intel Xeon).", "r²SCAN relaxation, 127 runs (165 atoms): 136 to 1,533 s each on 16 vCPUs (AMD EPYC, Intel Xeon).", "HSE06 single point, 4 runs (165 atoms): 758 to 1,166 s each on 16 vCPUs (Intel Xeon)."]}